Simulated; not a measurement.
{"formula": "Cs3Cr2O8H", "space_group": "C2/c", "property": "refractive index and optical absorption", "method": {"name": "r²SCAN by independent particles, moved to HSE06's gap, without excitons, local fields, phonons or spin–orbit coupling", "program": "dft", "known_error": "In our tests on 54 crystals with direct gaps over 1.2 eV, it missed the refractive index measured below the gap by 3% on average, while Abbe numbers were about a quarter too high, and absorption near the edge was often only half the measured."}, "notes": ["The chromate ion also absorbs light below this gap, by an excitation within the ion, so the gap is no edge of absorption. The onsets and the Abbe number are then too high, and the index too low.", "The onsets share the error of HSE06's gap. We have no test on chromates, and in our tests on 35 oxides of other early transition metals with wide gaps, HSE06 lay 1.0 eV above the measured edge of absorption on average.", "Coordinates of k are in the reciprocal axes of the conventional cell.", "The remaining notes are on the crystal's structure and ground state.", "In a chromate or an alkali metal's vanadate, the gap in r²SCAN can be too wide, as four were by 15 to 23% in our tests."], "structure": {"cell": {"a": 16.165, "b": 6.316, "c": 10.743, "beta": 102.3}, "sites": [["Cs", "4e", 0, 0.2383, 0.25], ["Cs", "8f", 0.1887, 0.2715, 0.6503], ["Cr", "8f", 0.1151, 0.222, 0.9643], ["O", "8f", 0.0097, 0.1649, 0.9482], ["O", "8f", 0.1273, 0.4441, 0.8947], ["O", "8f", 0.1564, 0.2358, 0.1159], ["O", "8f", 0.1577, 0.0287, 0.9004], ["H", "4a", 0, 0, 0]], "relaxed_in": "r²SCAN", "starting_structure": "a calculated one from the Open Quantum Materials Database"}, "values": {"refractive_index_at_long_wavelengths": 1.84, "electronic_permittivity": 3.37, "refractive_index_at_589_nm": 1.89, "refractive_index_at_589_nm_by_polarisation": {"nearly perpendicular to the bc plane": 1.83, "at 8° from c": 1.91, "along b": 1.93}, "birefringence_at_long_wavelengths": 0.096, "birefringence_at_589_nm": 0.103, "abbe_number": 21, "onset_of_direct_absorption_at_1_per_μm_eV": 4.47, "onset_above_band_gap_eV": 0.03, "onset_of_direct_absorption_at_10_per_μm_eV": 4.52, "direct_absorption_at_589_nm_per_μm": 0, "efficiency_of_an_ideal_solar_cell_0.5_μm_thick_by_direct_absorption_percent": 0.0}, "ground_state": {"method": "r²SCAN", "program": "dft", "energy_above_hull_meV_per_atom": 3, "magnetic_order": "none"}, "notes_on_the_results": {"notes": ["Every transition is moved up by 1.15 eV, which makes the least direct gap 4.46 eV, as in HSE06. The band gap in HSE06 is 4.44 eV, and without phonons nothing is absorbed between the two.", "The transition across r²SCAN's least direct gap, at the zone-boundary point k = (0.5, 0.5, −0.5), is weak: its Kane energy 2|p|²/m is 0.08 eV, as a mean over polarisations. The first transition at that point whose mean Kane energy is 1 eV or more lies 0.47 eV higher. But absorption is strong just above that gap, so the transition across the least direct gap doesn't describe the edge.", "The polarisations' onsets lie close together: their spread, from where one reaches 1 per μm to where all do, is 0.03 eV.", "Up to 11 eV, the mean ε₂, smoothed by 0.1 eV, has 5 peaks, of which the lowest in energy and the most prominent are 5.0 at 4.7 eV, 3.6 at 6.8 eV, 4.9 at 7.8 eV and 2.8 at 9.8 eV."]}, "run_times": {"this_property": ["HSE06 single point with band energies (28 atoms, 15 k-points, bands at 5 k-points): 30 s on 16 vCPUs (Intel Xeon).", "r²SCAN single point with independent-particle optics (28 atoms, 36 k-points, 228 bands, k·p interpolation between the k-points): 56 s on 16 vCPUs (Intel Xeon).", "r²SCAN single point with independent-particle optics (28 atoms, 36 k-points, 1 k-point for the optics, 70 empty bands): 21 s on 16 vCPUs (Intel Xeon).", "Together these used 29 vCPU-minutes."]}}